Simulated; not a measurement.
{"formula": "ZnSnN2", "space_group": "I-42d", "property": "point defect", "of": {"defect": "Sn on Zn's site"}, "method": {"name": "r²SCAN supercell at one k-point, searched from several starting structures in PBEsol, relaxed in VASP, given its energies by single points in our DFT code, corrected for its size, and set against HSE06's band edges", "program": "VASP 6.6.1 for the supercells' structures, with our DFT code for their energies, our DFT code for the band edges and the permittivity, and pydefect 0.10.1 for the correction", "known_error": "This sort of defect wasn't checked systematically, but donors' levels deeper than 0.1 eV were 0.4 eV from measured ones on average, and anion vacancies' 0.6 eV; formation energies were 0.5 eV off for Schottky and Frenkel pairs, nearly all in halides, and a like calculation of neutral oxygen vacancies was 0.8 eV off. All those tests but the oxygen vacancies' had VASP's energies for the supercells, and not our DFT code's. The cells weren't relaxed again in our DFT code, which would usually change the energies only slightly."}, "notes": ["Only the nearest neighbours are listed, so longer bonds may be left out."], "caution": "Some of these results are doubtful; see the notes after them.", "structure": {"cell": {"a": 4.745, "c": 9.575}, "sites": [["Zn", "4a", 0, 0, 0], ["Sn", "4b", 0, 0, 0.5], ["N", "8d", 0.2468, 0.25, 0.125]], "relaxed_in": "r²SCAN", "starting_structure": "a calculated one from the Open Quantum Materials Database"}, "values": {"host_band_gap_eV": 1.17, "stable_charges": [2, 1, 0], "further_charges_may_be_stable": true, "transition_levels": [{"charges": "+2/+1", "above_valence_band_eV": 1.14, "below_conduction_band_eV": 0.03, "kind": "shallow donor"}, {"charges": "+1/0", "above_valence_band_eV": 1.17, "below_conduction_band_eV": 0.01, "kind": "shallow donor"}], "formation_energy_with_fermi_level_at_valence_band_top_eV": {"+2": -1.86, "+1": -0.72, "0": 0.45}, "formation_energy_with_fermi_level_in_mid_gap_eV": -0.69, "growth_for_these_energies": {"chemical_potentials_from_elements_at_0_K_eV": {"Sn": 0.0, "Zn": 0.0}, "in_equilibrium_with": ["elemental Sn", "elemental Zn"]}}, "ground_state": {"method": "r²SCAN", "program": "our DFT code", "energy_above_hull_meV_per_atom": 8, "magnetic_order": "none"}, "notes_on_the_results": {"notes": ["Charges from +2 to 0 were calculated, in a supercell of 64 atoms whose images lie 9.5 Å apart. There, at one mean-value k-point, away from Γ, VASP relaxed seven defect structures with PBEsol, and then, with r²SCAN, the best at each charge that the defect held. A relaxation stops, often at its first step in the second functional, once it is predicted to gain under 4 meV more in the first or 8 meV in the second, and that gain is counted. One that runs out of steps may have up to 50 meV left. The size correction (after Kumagai and Oba) uses a static permittivity of 12.5 to 12.8 by axis, from our DFT code's perturbation theory with r²SCAN. That functional gives this crystal a direct gap of only 0.39 eV, so the permittivity is a rough one, from a coarse k-mesh that avoids the points of high symmetry.", "Aligned by the mean electrostatic potential, HSE06's valence-band top lies 0.58 eV below r²SCAN's, and its conduction-band bottom 0.19 eV above r²SCAN's, whose gap is 0.41 eV with the supercell's settings. These values leave out spin–orbit coupling, which hardly changes the ground state's gap. Unless it is said below, a deep level stays put while those edges move, so its depth changes by that edge's shift.", "The formation energies and levels are from single points in our DFT code with r²SCAN, at the same k-point, on the structures that VASP relaxed: the perfect cell's and the defect's at a charge of +2. The elements' energies are our DFT code's too, as the chemical potentials are. The structures, the spins, the orbitals that decide which states count and the band masses are VASP's. So are r²SCAN's own gap and band edges above.", "The level (+2/+1) is shallow: no deeper state of its electron was found by a search that began in PBEsol, and a hydrogen-like model with a calculated band mass of 0.087 free-electron masses binds it by roughly 0.03 eV. The level (+1/0) is shallow: no deeper state of its electron was found by a search that began in PBEsol, and a hydrogen-like model with a calculated band mass of 0.087 free-electron masses binds it by under 0.01 eV.", "At a charge of +2, it has 4 N at 2.07 Å, where Zn had 4 N at 2.05 Å.", "By these energies the crystal can't form from N₂ at 1000 K and 1 bar (−1.03 eV for N), so the growth that needs the least of that gas is taken, whether or not it is the best.", "No run was made at a negative charge, since the search stops where PBEsol shows no level of the defect's own for more electrons, so such a state isn't ruled out.", "With the Fermi level less than 0.93 eV above the valence-band top its energy is below zero, so it would form until it had pushed the Fermi level back.", "The remaining notes are on the crystal's structure and ground state.", "The crystal lies 8 meV per atom above another structure of this formula, one from the Materials Project in space group Pna2_1.", "In r²SCAN, a gap as narrow as this crystal's is often half the real one, or less."]}, "run_times": {"this_property": ["Our DFT code, r²SCAN single point, 3 runs: from 5 s (8 atoms, 75 k-points) to 2.3 min (64 atoms, 1 k-point) on 4 vCPUs, summing to 3.9 min.", "Our DFT code, HSE06 single point (8 atoms, 147 k-points): 7.5 min on 16 vCPUs (AMD EPYC).", "Our DFT code, r²SCAN single point with band energies (8 atoms, 6×6×6 k-mesh, bands at 4 k-points): 9 s on 4 vCPUs (AMD EPYC).", "Our DFT code, r²SCAN DFPT permittivity and Born charges with their ground state (8 atoms, 75 k-points): 3.1 min on 4 vCPUs (AMD EPYC).", "Our DFT code, r²SCAN DFPT Γ-point phonons with their ground state (8 atoms, 75 k-points): 10 min on 4 vCPUs (AMD EPYC).", "pydefect, finite-size charge corrections, 5 runs: 2 s each on 4 vCPUs (Intel Xeon), summing to 10 s.", "Its runs, timed or not, include those on the perfect crystal, and any on an element, but not those behind its hull of competing phases."]}}